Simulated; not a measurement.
{"formula": "LaFeO3", "space_group": "P4mm", "property": "orbital make-up of the electronic states", "method": {"name": "r²SCAN+U (U = 2.5 eV on Fe), with Löwdin's projections of the states", "program": "our DFT code", "known_error": "In our tests on eleven compounds of Cr to Ni, VASP's U, which acts on other orbitals than our DFT code's, gave the d states 1 to 9 points more of the valence edge, in one made the lowest empty state another band's, and moved the d states' centre up by up to 0.4 eV and the anion's p down by up to 0.6 in the five where those were compared, while another choice of orbitals often changes a share by 10 to 60% of itself."}, "notes": ["Our DFT code projects the states on free atoms' orbitals, made orthogonal by Löwdin's method, and our own script averages over energy, so counts and shares are approximate.", "A shell's centre is the mean energy of the middle 80% of its filled states, over all its element's atoms, and its marks are the means around their 10% and 90% points. Its count includes its share of the bonds, so a formally empty shell has one too.", "What a shell has below the lowest energy that is counted, as in the 2s bands of N, O and F, is left out, so its count can be short.", "Energies are from the valence-band top, and states are counted down to −12 eV. A shell may have gaps between its marks, so its centre is a mean and needn't be a level. Weight in a distant band can pull a mark far out, and the centre too.", "The U lowers the filled states of the shell that it acts on and raises the empty ones, so these figures depend on its size.", "The shares of the highest filled and the lowest empty state are means over any states that are degenerate with them. Those within 0.3 eV can differ, since a flatter band nearby can outweigh that state.", "The rest of the states lies in shells that aren't named, such as most elements' outer s, or in no orbital, as between the atoms. Most metals' empty p shells aren't projected on, so their neighbours' counts and shares take in part of that weight.", "The d shell of La is wide enough to take in part of the neighbours' states, so its weight in the filled states can be too high.", "The f shell of La is empty in the free atom, so its count is mixed in from other states, and its weight in the filled states depends much on the projection.", "r²SCAN puts the empty f levels of La too low, so their share of the lowest empty states can be too high.", "The remaining notes are on the crystal's structure and ground state.", "In our tests on oxides, the gap in r²SCAN with a U missed measured ones by 0.5 eV on average, and was about as often too wide as too narrow.", "r²SCAN+U can choose the wrong magnetic order, or give one to a crystal that really has none."], "caution": "The crystal's structure or ground state is in some doubt; see the notes after the results.", "structure": {"cell": {"a": 3.918, "c": 3.948}, "sites": [["La", "1a", 0, 0, 0], ["Fe", "1b", 0.5, 0.5, 0.4708], ["O", "1b", 0.5, 0.5, 0.9615], ["O", "2c", 0.5, 0, 0.4462]], "relaxed_in": "r²SCAN+U (U = 2.5 eV on Fe)", "starting_structure": "a calculated one from the Open Quantum Materials Database"}, "values": {"filled_shells": {"La 5d": {"electrons_per_atom": 1.1, "centre_eV": -3.27, "lower_mark_eV": -5.6, "upper_mark_eV": -1.8}, "La 4f": {"electrons_per_atom": 0.2, "centre_eV": -2.37, "lower_mark_eV": -4.7, "upper_mark_eV": -1.3}, "Fe 3d": {"electrons_per_atom": 5.7, "centre_eV": -5.42, "lower_mark_eV": -6.8, "upper_mark_eV": -1.3}, "O 2p": {"electrons_per_atom": 5.0, "centre_eV": -2.89, "lower_mark_eV": -5.7, "upper_mark_eV": -1.1}}, "shares_within_0.3_eV_of_the_valence_band_top_percent": {"O 2p": 73, "Fe 3d": 23, "the rest": 3}, "shares_within_0.3_eV_of_the_conduction_band_bottom_percent": {"Fe 3d": 77, "La 4f": 9, "O 2p": 6, "La 5d": 6, "the rest": 1}, "shares_of_the_highest_filled_state_percent": {"O 2p": 75, "Fe 3d": 22, "the rest": 3}, "shares_of_the_lowest_empty_state_percent": {"Fe 3d": 79, "La 4f": 12, "La 5d": 5, "O 2p": 3, "the rest": 1}}, "ground_state": {"method": "r²SCAN+U", "program": "our DFT code", "energy_above_hull_meV_per_atom": 69, "magnetic_order": "antiferromagnetic"}, "notes_on_the_results": {"notes": ["The remaining notes are on the crystal's structure and ground state.", "The crystal's relaxation moved far from the starting structure.", "The crystal lies 69 meV per atom above another structure of this formula, a measured one (COD 1561805) in space group Pnma."]}, "run_times": {"this_property": ["Our DFT code, r²SCAN+U single point with density of states (10 atoms, 7×7×7 k-mesh, 14×14×14 k-mesh for the density of states, spin-polarised): 61 s on 16 vCPUs (Intel Xeon)."]}}